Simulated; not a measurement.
{"stack_from_the_bottom_up": "Rh(111) | about 5 Å of melt-quenched TaN | Rh(111)", "subject": "The electrical resistance and the adhesion of a thin melt-quenched film between two conductors, as at the floor of a via in a chip's wiring.", "series": ["Conductors on both sides of about 5 Å of melt-quenched TaN (what changes is the conductor)", "Films of melt-quenched TaN between two crystals of Rh(111) (what changes is the film's thickness)"], "method": {"structure": "Plane-wave PAW r²SCAN in our DFT code, at 0 K, with a smooth cutoff centred on 510 eV and no spin–orbit coupling. The slab has 152 atoms and 75 Å², with vacuum beyond it and a dipole correction. Its crystals share one plane lattice, at which each bulk was relaxed along the normal. Each lead's outer planes keep that bulk's spacing, and the upper ones move as one block. The rest was relaxed with 12 k-points in the plane and 0.2 eV of Gaussian smearing, without spin.", "search": "The film's atoms were placed at random and heated to 5250 K between frozen leads, at a chosen density, on the learned potential PET-MAD-XS. It was cooled at once or within up to 7 ps (with every mass set to 40 u), and then briefly warmed to 700 K with the leads and its thickness free. Of 45 such quenches, PET-MAD picked the lowest that kept both leads whole and were nowhere much ordered, or else the least ordered. r²SCAN relaxed 3, which can order one further, and its lowest is given. So they're small samples of a very fast quench, chosen against order, and neither the film's lowest form nor a deposited film.", "resistance": "Landauer transmission at zero bias between two semi-infinite perfect crystals, from plane-wave PAW DFT in our DFT code, in r²SCAN, PBEsol and LAK (the meta-GGA of Lebeda, Aschebrock and Kümmel), all on one structure. The junction's potential comes from a slab of 272 atoms, with about 15 Å or more of each crystal, k-points that span 38 Å or more, a Gaussian smearing of 0.1 eV and no search for lower electronic states. Each crystal's potential comes from a bulk run of its own. The plane waves fade out smoothly around 510 eV in r²SCAN, 480 eV in PBEsol and 570 eV in LAK. The conductance per area, G, is averaged over the electrons' energies at 300 K, with the atoms at rest, and is summed over 74 inequivalent k-points in r²SCAN, on a fixed mesh of 12×12. With G₁ and G₂ the perfect crystals' ballistic conductances, the specific resistance is 1/G − (1/G₁ + 1/G₂)/2, a formula that takes the arriving electrons' directions to be randomised. 1 fΩ m² is 10⁻¹⁵ Ω m².", "adhesion": "The stack is parted at the weakest rigid cut that was found, which may run through the film, along one of its faces or just inside a lead. The rigid work of separation leaves each half's atoms as they were. The potentials ranked 81 partings, and r²SCAN their best 3. The relaxed work is the same cut's, and is lowered by any energy that the quenched film frees by rearranging, so that cut or another may relax to much less. The whole film is also parted rigidly from each lead, which strips off any of its light atoms that have bonded to that lead, and can leave one with no neighbour. Each half keeps the stack's plane lattice, and for the relaxed work was shaken and relaxed by r²SCAN, with no search for reconstructions. The energies are single points with 24 k-points and 0.15 eV of smearing, extrapolated to none, each with a search for lower electronic states, which tries other magnetic orders in r²SCAN only. PBEsol and RPBE use r²SCAN's structures, scaled evenly to their own mean volume of the two leads."}, "checks_and_errors": {"resistance": "This method missed its lab check. On sharp joins of 27 pairs of elemental metals, the main method differed from the resistances measured in cold, mostly sputtered multilayers by a factor of 1.8 on average, with 16 too high, and several off by over threefold. A magnet counted by a quarter of the sum of its two spins' resistances. Without the 4 pairs that mix most in those samples the mean factor was 1.6. Where two pairs' measurements differ by over 75%, it ordered them rightly 83% of the time. Through a layer of h-BN it was many orders of magnitude under the one measurement, whose transferred sheet may not have been in clean contact. We found no usable measurement for a conducting liner, a residue or a compound's join. As a second code, SIESTA with TBtrans repeated 88 of our smaller junctions in PBEsol, on the same structures and by the same formula. Of those, 53 had a liner or residue, and 81 were drawn at random. It gave no result on 2 more. It hadn't finished 2 more. Our DFT code's whole resistance differed from SIESTA's by a median 1.9%, and by at most 17%.", "adhesion": "Works of adhesion missed our lab check, on 12 similar pairs, nearly all with Cu. Clean cells at 0 K differed from the measurements, most of which were made hot, by 99% of their size on average (10 too high).", "our_tests_of_these_stacks": "In 12 stacks without a quenched film, longer leads with refined k-points moved the resistance by under 4%, but by 9% through graphene, and in eight denser k-points moved the work by under 1%. The other samples show how much the arrangement matters. No wider repeat or slower quench was tried.", "limits": "Each sample is one small periodic patch, whose atoms are at rest. Semilocal functionals can make an oxide or a nitride conduct too well."}, "layers_in_r²SCAN": {"lower Rh": {"crystal": "fcc", "surface_cells": 12, "principal_strains_in_the_plane_percent": [0.0, 0.0], "strain_along_the_normal_percent": 0.0}, "TaN": {"atoms": {"Ta": 16, "N": 16}, "atoms_per_nm2": 42.6, "range_of_their_heights_A": 3.53}, "upper Rh": {"crystal": "fcc", "surface_cells": 12, "principal_strains_in_the_plane_percent": [0.0, 0.0], "strain_along_the_normal_percent": 0.0, "least_angle_between_its_closest_rows_and_those_of_the_crystal_below_deg": 0, "orientation": "the lower lead's"}}, "resistance": {"by_method": {"r²SCAN": {"specific_resistance_fOhm_m2": 3.29, "conductance_per_fOhm_m2": 0.2676, "perfect_crystal's_ballistic_conductance_per_fOhm_m2": 2.22, "percent_of_channels_reflected": 87.9, "change_in_the_resistance_on_every_other_k_point_percent": -0.5}, "PBEsol": {"specific_resistance_fOhm_m2": 2.86, "conductance_per_fOhm_m2": 0.3014, "perfect_crystal's_ballistic_conductance_per_fOhm_m2": 2.2, "percent_of_channels_reflected": 86.3, "change_in_the_resistance_on_every_other_k_point_percent": 0.4}, "LAK": {"specific_resistance_fOhm_m2": 3.66, "conductance_per_fOhm_m2": 0.2433, "perfect_crystal's_ballistic_conductance_per_fOhm_m2": 2.25, "percent_of_channels_reflected": 89.2, "change_in_the_resistance_on_every_other_k_point_percent": -1.6}}, "range_across_methods_as_percent_of_their_mean": 24.5, "what_it_adds_to_a_via_of_10_by_10_nm_in_r²SCAN_ohm": 32.9}, "adhesion": {"the weakest cut": {"rigid_work_of_separation_J_m2": {"r²SCAN": 3.65, "PBEsol": 4.08, "RPBE": 2.91}, "relaxed_work_of_separation_J_m2": {"r²SCAN": 3.47, "PBEsol": 3.91, "RPBE": 2.74}, "where": "The cut leaves the film whole, and tears 12 Rh from the lower lead (whose planes have 12).", "work_functions_of_the_relaxed_faces_in_r²SCAN_eV": {"lower half": 5.12, "upper half": 4.94}}, "lower Rh | TaN": {"rigid_work_of_parting_the_whole_film_from_that_lead_J_m2": {"r²SCAN": 5.67, "PBEsol": 5.77, "RPBE": 4.86}}, "TaN | upper Rh": {"rigid_work_of_parting_the_whole_film_from_that_lead_J_m2": {"r²SCAN": 4.93, "PBEsol": 5.17, "RPBE": 4.16}}}, "other_samples": [{"upper_lead's_orientation": "turned by 180° about the normal from the given form's", "r²SCAN_energy_over_the_given_form_J_m2": 0.543, "r²SCAN_specific_resistance_fOhm_m2": 2.41, "r²SCAN_rigid_work_of_separation_J_m2": 3.76, "r²SCAN_relaxed_work_of_separation_J_m2": 3.28, "notes": ["The film is disordered, apart from any layering.", "The cut leaves the film whole, and tears 12 Rh from the upper lead (whose planes have 12).", "As the halves relaxed, 1 of the film's 32 atoms moved by over 0.5 Å, and the furthest went 1.4 Å.", "On parting, 1 Rh of the leads moved by over 1 Å (up to 1.1), and the relaxed work includes whatever that rebuilding gains."]}, {"upper_lead's_orientation": "turned by 180° about the normal from the given form's", "r²SCAN_energy_over_the_given_form_J_m2": 0.551, "r²SCAN_specific_resistance_fOhm_m2": 3.48, "r²SCAN_rigid_work_of_separation_J_m2": 3.73, "r²SCAN_relaxed_work_of_separation_J_m2": 3.44, "notes": ["The film is disordered, apart from any layering.", "The cut leaves the film whole, and tears 12 Rh from the upper lead (whose planes have 12).", "As the halves relaxed, none of the film's 32 atoms moved by over 0.5 Å, and the furthest went 0.3 Å."]}], "with_copper_for_comparison": {"Cu(111) | about 5 Å of melt-quenched TaN | Cu(111)": {"specific_resistance_fOhm_m2": {"r²SCAN": 2.07, "PBEsol": 1.98, "LAK": 2.16}, "rigid_work_of_separation_J_m2": {"r²SCAN": 2.69, "PBEsol": 2.87, "RPBE": 1.98}, "notes": ["The cut parts the whole film cleanly from the upper lead."]}}, "bonds_and_charges_in_r²SCAN": {"TaN": {"its_atoms": {"Ta": {"atoms": 16, "mean_bader_charge_e": 2.03, "mean_hirshfeld_moment_muB": 0.0}, "N": {"atoms": 16, "mean_bader_charge_e": -1.59, "mean_hirshfeld_moment_muB": 0.0}}, "their_neighbours": {"N-N": {"shortest_A": 2.52}, "N-Rh": {"shortest_A": 2.09, "within_2.56_A": {"for_each_atom": 0.2, "mean_A": 2.14}}, "N-Ta": {"shortest_A": 1.93, "within_2.59_A": {"for_each_atom": 4.1, "mean_A": 2.14}}, "Ta-N": {"shortest_A": 1.93, "within_2.59_A": {"for_each_atom": 4.1, "mean_A": 2.14}}, "Ta-Rh": {"shortest_A": 2.4, "within_3.44_A": {"for_each_atom": 3.2, "mean_A": 2.84}}, "Ta-Ta": {"shortest_A": 2.7, "within_3.48_A": {"for_each_atom": 5.2, "mean_A": 3.15}}}, "the_leads'_atoms_that_it_touches_beyond_that_range": {"Rh": {"atoms": 24, "mean_bader_charge_e": -0.29, "mean_hirshfeld_moment_muB": -0.01}}}, "the leads' deeper relaxed planes": {"lower Rh": {"Rh": {"atoms": 24, "mean_bader_charge_e": 0.0, "mean_hirshfeld_moment_muB": -0.07}}, "upper Rh": {"Rh": {"atoms": 24, "mean_bader_charge_e": 0.0, "mean_hirshfeld_moment_muB": -0.07}}}, "net_bader_charge_e_per_nm2": {"lower Rh": -5.4, "TaN": 9.4, "upper Rh": -4.0}}, "notes": ["The film is disordered, apart from any layering: in its most ordered slice of 16 heavy atoms, the strongest Bragg peak off the normal has 0.72 of a lattice's amplitude, against 0.60 for random places.", "Of its 16 N atoms, the lower lead bonds to 1 and the upper to 3.", "As the halves relaxed, 1 of the film's 32 atoms moved by over 0.5 Å, and the furthest went 0.5 Å.", "r²SCAN found moments of up to 0.4 μB in the stack, 0.6 μB in the lower half, 0.4 μB in the upper half, 0.6 μB in the rigid lower half and 0.4 μB in the rigid upper half, counting the slab's far faces. The other methods' single points lost them, so those moments may be an artefact of r²SCAN."], "structure": {"about": "The relaxed slab. Its first 24 atoms and its next 24 are perfect crystal, which the lower and the upper lead continue.", "cell_A": [[9.31, 0.0, 0.0], [-4.655, 8.0626, 0.0], [0.0, 0.0, 39.0]], "atoms_A": [["Rh", -3.103, 5.375, 8.694], ["Rh", 1.552, 0.0, 8.694], ["Rh", 1.552, 2.688, 8.694], ["Rh", 1.552, 5.375, 8.694], ["Rh", 6.207, 0.0, 8.694], ["Rh", 6.207, 2.688, 8.694], ["Rh", -0.776, 4.031, 8.694], ["Rh", -0.776, 6.719, 8.694], ["Rh", 3.879, 1.344, 8.694], ["Rh", 3.879, 4.031, 8.694], ["Rh", 3.879, 6.719, 8.694], ["Rh", -0.776, 1.344, 8.694], ["Rh", -3.879, 6.719, 6.5], ["Rh", 0.776, 1.344, 6.5], ["Rh", 0.776, 4.031, 6.5], ["Rh", 0.776, 6.719, 6.5], ["Rh", 5.431, 1.344, 6.5], ["Rh", 5.431, 4.031, 6.5], ["Rh", -1.552, 5.375, 6.5], ["Rh", 3.103, 0.0, 6.5], ["Rh", 3.103, 2.688, 6.5], ["Rh", 3.103, 5.375, 6.5], ["Rh", 7.758, 0.0, 6.5], ["Rh", -1.552, 2.688, 6.5], ["Rh", 1.685, 0.401, 29.406], ["Rh", 1.685, 3.089, 29.406], ["Rh", 1.685, 5.777, 29.406], ["Rh", 6.34, 0.401, 29.406], ["Rh", 6.34, 3.089, 29.406], ["Rh", -2.97, 5.777, 29.406], ["Rh", -0.643, 7.12, 29.406], ["Rh", 4.012, 1.745, 29.406], ["Rh", 4.012, 4.433, 29.406], ["Rh", 4.012, 7.12, 29.406], ["Rh", -0.643, 1.745, 29.406], ["Rh", -0.643, 4.433, 29.406], ["Rh", -2.194, 7.12, 31.601], ["Rh", 2.461, 1.745, 31.601], ["Rh", 2.461, 4.433, 31.601], ["Rh", 2.461, 7.12, 31.601], ["Rh", 7.116, 1.745, 31.601], ["Rh", -2.194, 4.433, 31.601], ["Rh", 0.133, 5.777, 31.601], ["Rh", 4.788, 0.401, 31.601], ["Rh", 4.788, 3.089, 31.601], ["Rh", 4.788, 5.777, 31.601], ["Rh", 0.133, 0.401, 31.601], ["Rh", 0.133, 3.089, 31.601], ["Rh", -0.757, 1.321, 15.194], ["Rh", -0.75, 3.974, 15.449], ["Rh", -0.748, 6.781, 15.349], ["Rh", 3.887, 1.363, 15.114], ["Rh", 3.835, 4.001, 15.164], ["Rh", 3.906, 6.657, 15.536], ["Rh", 1.559, 0.027, 15.415], ["Rh", 1.57, 2.662, 15.416], ["Rh", 1.583, 5.373, 15.314], ["Rh", 6.237, -0.005, 15.398], ["Rh", 6.233, 2.637, 15.382], ["Rh", -3.064, 5.419, 15.19], ["Rh", -1.551, 2.686, 13.059], ["Rh", -1.541, 5.371, 13.047], ["Rh", 3.085, -0.005, 13.021], ["Rh", 3.076, 2.694, 13.002], ["Rh", 3.093, 5.386, 13.047], ["Rh", 3.095, 8.02, 13.093], ["Rh", 0.77, 1.335, 13.05], ["Rh", 0.769, 4.028, 13.12], ["Rh", 0.766, 6.737, 13.079], ["Rh", 5.444, 1.348, 13.029], ["Rh", 5.455, 4.025, 13.041], ["Rh", -3.888, 6.734, 13.079], ["Rh", -2.321, 4.029, 10.861], ["Rh", -2.327, 6.72, 10.855], ["Rh", 2.32, 1.349, 10.841], ["Rh", 2.32, 4.039, 10.847], ["Rh", 2.324, 6.718, 10.856], ["Rh", 6.988, 1.336, 10.851], ["Rh", 0.002, 2.692, 10.872], ["Rh", 0.008, 5.372, 10.879], ["Rh", 4.658, -0.001, 10.854], ["Rh", 4.657, 2.693, 10.852], ["Rh", 4.652, 5.38, 10.876], ["Rh", 9.302, -0.003, 10.87], ["Rh", -0.638, 4.41, 22.573], ["Rh", -0.621, 7.093, 22.897], ["Rh", 4.024, 1.719, 22.697], ["Rh", 4.024, 4.387, 23.02], ["Rh", 4.001, 7.061, 22.942], ["Rh", -0.698, 1.738, 22.908], ["Rh", 1.71, 3.149, 22.651], ["Rh", 1.686, 5.785, 22.722], ["Rh", 6.417, 0.423, 22.848], ["Rh", 6.322, 3.091, 22.336], ["Rh", -2.92, 5.775, 22.736], ["Rh", 1.615, 0.486, 22.818], ["Rh", 0.14, 3.093, 25.019], ["Rh", 0.122, 5.751, 25.036], ["Rh", 4.787, 0.401, 25.036], ["Rh", 4.808, 3.042, 25.056], ["Rh", 4.818, 5.751, 25.102], ["Rh", 0.126, 0.398, 25.1], ["Rh", 2.47, 1.765, 24.993], ["Rh", 2.433, 4.44, 25.052], ["Rh", 2.448, 7.134, 25.076], ["Rh", 7.103, 1.797, 25.053], ["Rh", -2.194, 4.433, 24.956], ["Rh", -2.214, 7.14, 25.032], ["Rh", 0.909, 1.753, 27.238], ["Rh", 0.905, 4.434, 27.238], ["Rh", 0.902, 7.117, 27.242], ["Rh", 5.565, 1.734, 27.244], ["Rh", 5.572, 4.422, 27.248], ["Rh", -3.74, 7.118, 27.249], ["Rh", 3.233, 0.404, 27.229], ["Rh", 3.238, 3.086, 27.238], ["Rh", 3.227, 5.772, 27.248], ["Rh", 7.886, 0.409, 27.26], ["Rh", -1.414, 3.103, 27.228], ["Rh", -1.42, 5.772, 27.229], ["Ta", 2.646, 2.327, 19.912], ["N", -3.761, 6.546, 19.986], ["Ta", 1.082, 5.048, 20.371], ["Ta", -3.679, 7.101, 17.709], ["N", 4.114, 1.188, 20.672], ["Ta", -2.072, 7.612, 20.648], ["N", 8.752, 0.303, 18.385], ["Ta", 4.105, 5.311, 20.777], ["Ta", -0.673, 5.475, 17.356], ["N", 1.167, 5.499, 18.143], ["Ta", 5.431, 4.051, 17.259], ["N", 5.404, 3.759, 20.568], ["Ta", 8.729, -0.005, 20.649], ["N", 5.631, 0.314, 18.563], ["N", 2.851, 4.266, 19.677], ["Ta", -0.439, 2.133, 17.561], ["Ta", 2.441, 7.126, 17.745], ["Ta", 5.852, 2.217, 19.425], ["N", 1.089, 2.702, 18.59], ["N", 1.193, 1.125, 20.791], ["N", -1.612, 2.972, 19.122], ["Ta", 0.874, 7.762, 20.685], ["N", 4.084, 2.648, 18.19], ["N", 2.596, 6.805, 19.947], ["N", -2.537, 5.341, 18.122], ["N", -0.578, 6.31, 20.046], ["Ta", -0.216, 2.669, 20.567], ["Ta", -2.217, 4.874, 20.172], ["Ta", 2.455, 4.033, 17.52], ["N", 2.513, 0.219, 18.583], ["Ta", 4.022, 0.732, 17.464], ["N", 3.998, 5.668, 17.49]]}, "run_times": ["r²SCAN relaxation of a bulk crystal, in our DFT code (1 atoms): 6 s on 8 vCPUs (AMD EPYC).", "r²SCAN relaxation of the bulk crystals on their common plane lattice, in our DFT code (1 atoms): 7 s on 8 vCPUs (AMD EPYC).", "melting and quenching of the film with the learned potentials PET-MAD-XS and PET-MAD (152 atoms): 1,133 s on 16 vCPUs (AMD EPYC).", "r²SCAN relaxation of the stack, in our DFT code, 3 runs (152 atoms): 55 to 165 s each on one H200.", "r²SCAN single point, in our DFT code, 33 runs (48 to 152 atoms): 40 to 290 s each on one H200.", "search for the weakest rigid cut with the learned potentials PET-MAD-XS and PET-MAD, 3 runs (152 atoms): 113 to 280 s each on 16 vCPUs (AMD EPYC).", "r²SCAN relaxation of one of the parted halves, in our DFT code, 9 runs (48 to 104 atoms): 8 to 31 s each on one H200.", "PBEsol relaxation of a bulk crystal, in our DFT code (1 atoms): 5 s on 8 vCPUs (AMD EPYC).", "PBEsol single point, in our DFT code, 9 runs (48 to 152 atoms): 12 to 44 s each on one H200.", "RPBE relaxation of a bulk crystal, in our DFT code (1 atoms): 5 s on 8 vCPUs (AMD EPYC).", "RPBE single point, in our DFT code, 9 runs (48 to 152 atoms): 15 to 66 s each on one H200.", "r²SCAN transmission in our DFT code, 3 runs (272 atoms): 165 to 169 s each on one H200.", "PBEsol transmission in our DFT code (272 atoms): 159 s on one H200.", "LAK transmission in our DFT code (272 atoms): 195 s on one H200.", "r²SCAN single point, in our DFT code, in which at least one calculation stopped for want of memory, 2 runs: 579 to 604 s each on 16 vCPUs (AMD EPYC, Intel Xeon).", "r²SCAN single point, in our DFT code (48 atoms): 2,640 s on 16 vCPUs (AMD EPYC)."]}